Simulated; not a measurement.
{"formula": "V8Ru", "space_group": "I4/mmm", "property": "electric field gradients and quadrupole couplings", "method": {"name": "r²SCAN", "program": "dft", "known_error": "In our tests on 74 crystals, 83 quadrupole couplings of various elements lay typically 10% from the measured ones, and within 25% four times in five, though small ones can be far off."}, "notes": ["The gradients are for atoms at rest. Vzz is the tensor's principal value of largest size. A coupling is the size of eQVzz/h, for the isotope's tabulated quadrupole moment Q (Stone, IAEA, INDC(NDS)-0833, 2021). A site's number counts its element's sites in the structure's order."], "caution": "Some of these results are doubtful; see the notes after them.", "values": {"sites": {"V1": {"Vzz_1e21_V_per_m2": -0.5, "asymmetry": 0.24, "Vzz_axis": "at right angles to c", "isotope": "51V", "quadrupole_coupling_size_MHz": 0.631, "highest_NQR_line_MHz": 0.134}, "V2": {"Vzz_1e21_V_per_m2": -0.79, "asymmetry": 0.8, "Vzz_axis": "along c", "isotope": "51V", "quadrupole_coupling_size_MHz": 0.99, "highest_NQR_line_MHz": 0.198}, "Ru": {"Vzz_1e21_V_per_m2": 4.25, "asymmetry": 0.0, "isotope": "101Ru", "quadrupole_coupling_size_MHz": 47.2, "highest_NQR_line_MHz": 14.2}}}, "structure": {"cell": {"a": 8.951, "c": 2.962}, "sites": [["V", "8h", 0.3329, 0.3329, 0], ["V", "8i", 0.3349, 0, 0], ["Ru", "2a", 0, 0, 0]], "relaxed_in": "r²SCAN", "starting_structure": "a calculated one from the Open Quantum Materials Database"}, "ground_state": {"method": "r²SCAN", "program": "dft", "energy_above_hull_meV_per_atom": 3, "magnetic_order": "none"}, "notes_on_the_results": {"notes": ["By Löwdin's projections, V1's d orbitals hold 3.99 electrons, and dxy + dx²−y² − (dxz + dyz)/2 − dz² is +0.09, with z along the axis of Vzz; V2's d orbitals hold 4.04 electrons, and dxy + dx²−y² − (dxz + dyz)/2 − dz² is −0.01, with z along the axis of Vzz. These counts move charge from anions to cations, so they compare only between sites with like neighbours, and to about 0.03 electron. A positive imbalance makes Vzz more positive, but uneven p orbitals, which aren't counted, often outweigh it.", "At Ru, a coarser mesh of k-points may change the gradient by up to a quarter, or by 0.04 × 10²¹ V/m² where it is small."]}, "run_times": {"this_property": ["r²SCAN single point with electric field gradients (9 atoms, 3,645 k-points): 13 s on 16 vCPUs (AMD EPYC).", "r²SCAN single point with electric field gradients (9 atoms, 1,500 k-points): 22 s on 4 vCPUs (AMD EPYC).", "r²SCAN single point (9 atoms, 768 k-points): 19 s on 4 vCPUs (AMD EPYC).", "Together these used 6.2 vCPU-minutes."]}}